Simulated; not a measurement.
{"formula": "Y5Ga2As", "space_group": "I4/mcm", "property": "magnetic moments under pressure", "method": {"name": "r²SCAN, from cells of slightly less and more volume with the shape and atoms relaxed, at 0 K", "program": "dft", "known_error": "In our tests of r²SCAN on three strongly magnetic metals, the net moment's fall with pressure was within 12% of the measured one in two of them, but three times too small in YFe₂, and in 29 crystals whose d ln m/d ln V was 1 or more, another meta-GGA found no magnetic order in half, and typically differed by a factor of two in the rest."}, "caution": "The crystal's structure or ground state is in some doubt; see the notes after the results.", "values": {"log_moment_slope_with_log_volume": null, "hydrostatic_bulk_modulus_GPa": 60.0}, "structure": {"cell": {"a": 8.015, "c": 12.507}, "sites": [["Y", "4c", 0, 0, 0], ["Y", "16l", 0.1577, 0.6577, 0.1459], ["Ga", "8h", 0.3569, 0.8569, 0], ["As", "4a", 0, 0, 0.25]], "relaxed_in": "r²SCAN", "starting_structure": "a guess, made by putting other elements into a known structure and scaling its cell"}, "ground_state": {"method": "r²SCAN", "program": "dft", "energy_above_hull_meV_per_atom": 85, "magnetic_order": "ferromagnetic", "kind_of_order_is_decided_in_this_method": false}, "notes_on_the_results": {"notes": ["With 2% less and more volume (steps of 0.02 in ln V), and the shape and atoms relaxed, in the same magnetic order, the pressure changes by +1.25 and −1.15 GPa, which is a bulk modulus of 60.0 GPa. Each 1% of volume changes a by 0.31% and c by 0.37%.", "The moments are too weak for a slope, at 0.044 μB per atom. From the squeezed cell to the stretched one, the integral of the spin density's size is 0.053, 0.044 and 0.031 μB per atom.", "The remaining notes are on the crystal's structure and ground state.", "The magnetic order is undecided, since the lowest states are too close to rank with confidence. DFT often gives a metal weak moments that the real one lacks, so this one's may not be real."]}, "run_times": {"this_property": ["r²SCAN relaxation in a fixed cell, 7 runs (16 atoms, 6×6×6 k-mesh, spin-polarised): from 47 s to 2.0 min (both of those: 1 step) on 16 vCPUs (Intel Xeon), summing to 8.5 min."]}}